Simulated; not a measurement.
{"formula": "Ti2CuAl", "space_group": "P4/mmm", "property": "plasma frequency and Fermi velocity", "method": {"name": "r²SCAN", "program": "The DFT code and BoltzTraP2 26.3.1", "known_error": "In our tests on 28 metals, its plasma frequencies missed the measured ones by 13% in the median and were mostly too high, most of all in the magnets Fe and FeSn, at 1.7 and 2.6 times the measured."}, "notes": ["BoltzTraP2 interpolated the bands from 765 irreducible k-points. The sums over the Fermi surface are at 300 K, without spin–orbit coupling. The plasma frequency is Drude's, unscreened. All electrons are taken to have one mean free path λ, which isn't calculated. Correlations that make electrons heavier are left out.", "These are the figures of the magnetic order that is given, and can change much with that order.", "The remaining notes are on the crystal's structure and ground state.", "r²SCAN can give a metal moments that are too large, or that the real one lacks, and can choose the wrong order."], "caution": "The crystal's structure or ground state is in some doubt; see the notes after the results.", "structure": {"cell": {"a": 3.88, "c": 4.025}, "sites": [["Ti", "2e", 0, 0.5, 0.5], ["Cu", "1a", 0, 0, 0], ["Al", "1c", 0.5, 0.5, 0]], "relaxed_in": "r²SCAN", "starting_structure": "a calculated one from the Alexandria database"}, "values": {"plasma_frequency_eV": 4.58, "rms_fermi_velocity_1e5_m_per_s": 4.82, "resistivity_times_mean_free_path_1e-16_ohm_m2": 12.0, "lowest_plasma_frequency_eV": 3.47, "highest_plasma_frequency_eV": 5.05, "resistivity_times_mean_free_path_along_best_axis_1e-16_ohm_m2": 10.1, "resistivity_times_mean_free_path_along_worst_axis_1e-16_ohm_m2": 18.8, "spin_polarisation_of_current_percent": -3}, "ground_state": {"method": "r²SCAN", "program": "dft", "energy_above_hull_meV_per_atom": 38, "magnetic_order": "ferromagnetic", "kind_of_order_is_decided_in_this_method": false}, "notes_on_the_results": {"notes": ["The plasma frequency is 5.05 eV in the ab plane and 3.47 along c, with a root mean square of 4.58.", "The resistivity times λ is 10.1 × 10⁻¹⁶ Ω m² in the ab plane and 18.8 along c, with a harmonic mean of 12.0.", "The mean plasma frequency is 3.19 eV for the majority spin and 3.29 eV for the minority spin, which add in squares. In these sums the two spins have 0.29 and 0.23 states per eV and atom, with root-mean-square velocities of 4.48 and 5.22 × 10⁵ m/s. With one relaxation time, the current's spin polarisation is 3%, in favour of the minority spin.", "The remaining notes are on the crystal's structure and ground state.", "The magnetic order is undecided, since the lowest states are too close to rank with confidence."]}, "run_times": {"this_property": ["r²SCAN single point with band energies, 5 runs (4 atoms, 3,456 k-points, spin-polarised): from 7 s (bands at 294 k-points) to 15 s (bands at 765 k-points) on 16 vCPUs, summing to 53 s.", "BoltzTraP2, band interpolation and Boltzmann transport, 3 runs (4 atoms): from 9 s (10 bands, 128 irreducible k-points) to 16 s (11 bands, 765 irreducible k-points) on 4 vCPUs (AMD EPYC), summing to 37 s.", "Together these used 17 vCPU-minutes."]}}